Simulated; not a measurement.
{"material": "amorphous Ta₂O₅", "defect": "Ti in place of Ta", "method": "These results are calculated by density functional theory, in the hybrid HSE06 unless a key names another functional. The film is modelled by 6 periodic cells, with no surface, which were chosen from 8 for a low energy and a wide gap. First the learned potential PET-MAD-S 1.6 quenched them from the melt at about 70 K/ps, with springs to keep hot anions from pairing. r²SCAN then aged each by keeping whichever of over 100 local disturbances lowered it, and r²SCAN+rVV10 relaxed it to zero stress. Plain r²SCAN then relaxed its atoms once more. Each site is a random Ta atom of a cell. The film only relaxes about the defect, and isn't melted or annealed with it, so an impurity that was there during growth may be bonded otherwise. Our plane-wave PAW DFT code relaxed each charge at fixed volume and spin, first in r²SCAN (500 eV) from distorted starts and from the neighbouring charges' structures, and then in HSE06 (450 eV) from the best of those, at Γ. Spin–orbit coupling and zero-point motion are left out. Charged cells have Kumagai and Oba's correction, and vertical levels that of Gake et al., both in our own code, with the film's dielectric constants from perturbation theory in r²SCAN, at Γ in one to three of its cells.", "known_error": "In our tests, mostly on vacancies, H and main-group guests in oxides and nitrides, a site's thermodynamic level in HSE06 moved by 0.05 eV in VASP at the same structures (root mean square), by 0.2 in a cell four times as large, and by 0.2 with 60% more starts, which moved a mean of six sites by 0.1. Most hardly moved, and a few by 1 eV or more. Those starts moved HSE06's vertical levels by 0.4 eV, and formation energies in both HSE06 and r²SCAN by 0.2, apart from two sites in Si₃N₄. Where we compared them, HSE06's gaps of such cells lay from about 1.5 eV under measured ones (SiO₂ and AlN) to about 1 over (Nb₂O₅), so whether a level near an edge is in a real film's gap isn't settled.", "check_against_measurements": "In HSE06, eleven vertical levels in amorphous oxides were 0.9 eV from measured absorption, photoemission and detrapping energies (root mean square), which misses our bar of 0.6, though an absorption also has the attraction that these leave out. The error in a change was 1.2 eV, against 2.1 for predicting none. HSE06's thermodynamic levels in two silicate glasses failed against redox potentials in melts: under 80% of pairs were in order, and changes were worse than predicting none. A melt compensates each charge and these cells don't, and the errors follow the defect's charge, by about 1 eV for each unit.", "definitions": "A level is the Fermi level at which two relaxed charges are equal in energy, whatever barrier lies between them. A vertical level keeps the atoms of its first charge, and has no attraction between electron and hole. Each method's edges are its own highest filled and lowest empty levels of the same cell with nothing added. They can be tail states, and they and the film's own traps can lie on the miscoordinated atoms that a fast quench leaves. U is the level at which a charge gains an electron less that at which it loses one. It is given only at sites where every carrier is on or beside the defect, and the spin on the Ti changes in both steps with no bond between anions made or broken, so its mean needn't be the difference of the mean levels. A carrier counts as spread if under about half of it lies in a sphere of 15 atoms' volume. So small a cell can't hold a shallow, hydrogen-like state. A state with no unpaired electron is spin-restricted. Each method has its own state of each charge, which is the lowest that it found, except that one with a spread carrier has to be 0.7 eV lower to count, and one with a carrier trapped elsewhere 0.5 eV. Charges that weren't tried can be lower, as the film itself can trap further carriers. A bond is any contact within 0.45 Å of the covalent radii's sum that no third atom bridges at over 80°. Formation energies have the Fermi level at the method's own valence edge, and exchange atoms with ω-Ti and bcc Ta. They leave out what the glass itself gained, where undoing the defect shows a gain. If the Ti held all the change, its formal valence would be the charge plus 5. An atom's spin or share is that in its Voronoi cell.", "charges_tried": ["0", "−1", "−2", "−3"], "site": "5 of 6", "place_angstrom": [2.57, 3.99, 7.44], "bonds_of_the_Ta_that_was_there_in_r2scan": "O at 1.85, O at 1.89, O at 1.91, O at 1.95, O at 1.97 Å", "the_host_cells_atoms_by_number_of_bonds_in_r2scan": {"O": {"2": 46, "3": 28, "4": 1}, "Ta": {"5": 4, "6": 22, "7": 4}}, "structure_before_relaxing_made_from_the_r2scan_host": {"lattice_angstrom": [[11.188, -0.169, 0.145], [-0.169, 11.082, -0.002], [0.145, -0.003, 11.201]], "positions_angstrom": {"O1": [6.1, 0.51, 3.44], "O2": [3.11, 2.19, 7.35], "O3": [4.38, 4.87, 0.02], "O4": [6.13, 5.09, 5.58], "O5": [0.82, 10.47, 2.0], "O6": [4.6, 9.61, 4.82], "O7": [9.09, 10.78, 1.97], "O8": [0.57, 0.98, 8.39], "O9": [0.73, 4.13, 7.54], "O10": [9.71, 7.68, 3.4], "O11": [3.5, 2.63, 1.59], "O12": [9.59, 8.35, 9.29], "O13": [4.01, 9.97, 1.25], "O14": [8.76, 10.92, 9.41], "O15": [4.6, 9.09, 10.07], "O16": [3.33, 5.51, 2.93], "O17": [3.1, 0.1, 9.02], "O18": [5.71, 1.5, 1.23], "O19": [4.59, 2.23, 10.13], "O20": [6.05, 4.83, 8.09], "O21": [6.39, 0.8, 9.21], "O22": [9.71, 0.14, 6.88], "O23": [9.81, 6.3, 5.38], "O24": [10.11, 3.0, 6.06], "O25": [3.86, 6.84, 5.2], "O26": [0.37, 4.98, 4.87], "O27": [10.15, 3.55, 3.37], "O28": [6.95, 10.17, 12.5], "O29": [2.79, 3.98, 9.33], "O30": [-0.03, 6.55, 7.56], "O31": [8.14, 2.35, 8.05], "O32": [9.14, 8.61, 0.85], "O33": [0.93, 9.66, 8.52], "O34": [7.57, 3.11, 5.21], "O35": [7.09, 9.66, 7.77], "O36": [0.01, 6.6, 10.35], "O37": [0.49, 1.55, 3.14], "O38": [0.89, 6.17, 2.88], "O39": [8.79, 1.08, 3.94], "O40": [1.52, 7.44, 5.15], "O41": [5.89, 5.18, 2.36], "O42": [2.36, 9.25, 3.44], "O43": [8.45, 7.59, 7.0], "O44": [1.82, 1.86, 10.88], "O45": [2.09, 7.64, 9.39], "O46": [1.74, 10.23, 5.74], "O47": [2.69, 7.3, 1.06], "O48": [7.92, 6.28, 9.79], "O49": [4.79, 10.83, 7.16], "O50": [7.19, 0.45, 6.14], "O51": [6.9, 3.79, 10.48], "O52": [0.43, 8.21, 1.3], "O53": [1.65, 4.66, 0.56], "O54": [2.71, 4.32, 5.5], "O55": [5.72, 6.98, 11.16], "O56": [10.16, 5.57, 1.59], "O57": [7.99, 1.14, 0.3], "O58": [3.09, 0.8, 3.71], "O59": [7.5, 2.82, 2.52], "O60": [0.53, 1.07, 5.44], "O61": [8.24, 5.35, 3.58], "O62": [7.25, 9.03, 10.39], "O63": [5.06, 3.07, 3.88], "O64": [3.33, 8.65, 7.23], "O65": [7.87, 9.23, 5.02], "O66": [10.68, -0.37, -0.19], "O67": [5.18, 7.85, 2.11], "O68": [5.91, 7.12, 8.54], "O69": [3.61, 5.64, 7.52], "O70": [5.64, 2.48, 7.24], "O71": [10.62, 9.77, 4.23], "O72": [2.04, 9.85, 10.88], "O73": [10.64, 8.9, 6.71], "O74": [8.71, 4.79, 7.34], "O75": [5.92, 7.94, 6.22], "Ta76": [8.67, 10.23, 11.2], "Ta77": [4.54, 1.67, 2.87], "Ta78": [6.48, 2.0, 10.72], "Ta79": [6.83, 4.14, 3.71], "Ta80": [2.9, 3.38, -0.1], "Ta81": [3.0, 8.69, 5.35], "Ta82": [1.21, 0.3, 10.06], "Ta83": [7.77, 7.99, 8.67], "Ta84": [10.18, 5.46, 3.55], "Ta85": [0.65, 6.26, 0.85], "Ta86": [8.11, 0.46, 7.83], "Ta87": [3.06, 9.19, 9.05], "Ta88": [5.53, 8.94, 0.55], "Ta89": [11.35, 10.69, 7.07], "Ta90": [5.21, 6.3, 6.72], "Ta91": [6.24, 5.57, 9.9], "Ta92": [4.51, 6.12, 1.58], "Ta93": [7.18, 3.6, 6.96], "Ta94": [10.26, 9.18, 2.29], "Ta95": [4.57, 1.22, 8.19], "Ta96": [10.3, 2.02, 4.45], "Ta97": [7.61, 0.88, 2.38], "Ta98": [10.47, 4.8, 6.7], "Ta99": [0.14, 7.77, 8.89], "Ta100": [9.44, 8.26, 5.37], "Ta101": [1.36, 0.01, 3.9], "Ta102": [2.2, 5.79, 4.43], "Ta103": [6.16, 9.85, 5.91], "Ta104": [2.3, 9.15, 1.49], "Ti105": [2.57, 3.99, 7.44]}}, "gap_in_hse06_ev": 4.89, "gap_in_r2scan_ev": 3.77, "levels": [{"charges": "0/−1", "above_valence_edge_in_hse06_ev": 1.19, "below_conduction_edge_in_hse06_ev": 3.7, "above_valence_edge_in_r2scan_ev": 0.51, "notes_on_hse06": ["Here the spin changes on the atoms beside the Ti, and hardly on the Ti itself."]}, {"charges": "−1/−2", "above_valence_edge_in_hse06_ev": 4.78, "below_conduction_edge_in_hse06_ev": 0.11, "above_valence_edge_in_r2scan_ev": 3.84}, {"charges": "−2/−3", "above_valence_edge_in_hse06_ev": 4.65, "below_conduction_edge_in_hse06_ev": 0.23, "above_valence_edge_in_r2scan_ev": 3.87, "notes_on_hse06": ["Here a carrier lies mainly on the film's atoms beyond the defect's first neighbours at charge −3, in a trap that the film has anyway or that the defect made."]}, {"charges": "−1/−3", "above_valence_edge_in_hse06_ev": 4.72, "below_conduction_edge_in_hse06_ev": 0.17, "above_valence_edge_in_r2scan_ev": 3.85, "notes_on_hse06": ["Here a carrier lies mainly on the film's atoms beyond the defect's first neighbours at charge −3, in a trap that the film has anyway or that the defect made."]}], "vertical_levels": [{"from_charge": "0", "to_charge": "−1", "above_valence_edge_in_hse06_ev": 2.91, "below_conduction_edge_in_hse06_ev": 1.98}, {"from_charge": "−2", "to_charge": "−1", "above_valence_edge_in_hse06_ev": 3.83, "below_conduction_edge_in_hse06_ev": 1.06}], "states_in_hse06": [{"charge": "0", "unpaired_electrons": 1, "carriers": "on or beside the defect", "lowest_of_the_charges_tried_at_fermi_levels": "below 1.19 eV", "formation_energy_in_r2scan_ev": 1.96, "bonds_of_the_added_Ti": "O at 1.80, O at 1.82, O at 1.82, O at 1.95, O at 1.97 Å", "atoms_with_most_spin": [{"atom": "O69", "spin": 0.64, "from_the_added_atom_angstrom": 2.0, "bonds": "Ti at 1.97, Ta at 2.02 Å"}, {"atom": "O54", "spin": 0.34, "from_the_added_atom_angstrom": 2.0, "bonds": "Ta at 1.91, Ti at 1.95 Å"}], "other_minima": [{"uncorrected_energy_over_this_in_hse06_ev": 0.14, "unpaired_electrons": 1, "carriers": "some trapped elsewhere in the film"}, {"uncorrected_energy_over_this_in_hse06_ev": 0.36, "unpaired_electrons": 1}], "unpaired_electrons_tried_in_either_method": [1], "starts": {"HSE06": 3, "r²SCAN": 8}, "largest_force_ev_per_angstrom": 0.041, "relaxed_positions_of_atoms_that_moved_over_0.15_angstrom": {"O54": [2.82, 4.49, 5.7], "O69": [3.5, 5.6, 7.42], "Ti105": [2.49, 3.9, 7.54]}}, {"charge": "−1", "unpaired_electrons": 0, "lowest_of_the_charges_tried_at_fermi_levels": "above 1.19 eV and below 4.72 eV", "formation_energy_in_r2scan_ev": 2.47, "correction_included_in_hse06_ev": 0.16, "bonds_of_the_added_Ti": "O at 1.81, O at 1.85, O at 1.89, O at 1.93, O at 1.93 Å", "unpaired_electrons_tried_in_either_method": [0], "starts": {"HSE06": 1, "r²SCAN": 8}, "largest_force_ev_per_angstrom": 0.021}, {"charge": "−2", "unpaired_electrons": 1, "carriers": "on or beside the defect", "formation_energy_in_r2scan_ev": 6.31, "correction_included_in_hse06_ev": 0.42, "bonds_of_the_added_Ti": "O at 1.87, O at 1.93, O at 1.98, O at 1.98, O at 2.02 Å", "atoms_with_most_spin": [{"atom": "Ti105", "spin": 0.78}], "other_minima": [{"uncorrected_energy_over_this_in_hse06_ev": -0.1, "unpaired_electrons": 1, "carriers": "some trapped elsewhere in the film"}], "unpaired_electrons_tried_in_either_method": [1], "starts": {"HSE06": 2, "r²SCAN": 8}, "largest_force_ev_per_angstrom": 0.034}, {"charge": "−3", "unpaired_electrons": 2, "carriers": "some trapped elsewhere in the film", "lowest_of_the_charges_tried_at_fermi_levels": "above 4.72 eV", "formation_energy_in_r2scan_ev": 10.18, "correction_included_in_hse06_ev": 0.69, "bonds_of_the_added_Ti": "O at 1.76, O at 1.87, O at 1.91, O at 1.92, O at 1.96 Å", "atoms_with_most_spin": [{"atom": "Ta88", "spin": 0.39, "from_the_added_atom_angstrom": 7.3, "bonds": "O at 1.96, O at 1.96, O at 1.98, O at 2.01, O at 2.05, O at 2.08 Å"}, {"atom": "Ta84", "spin": 0.3, "from_the_added_atom_angstrom": 5.5, "bonds": "O at 1.95, O at 1.97, O at 2.02, O at 2.03, O at 2.06, O at 2.08, O at 2.34 Å"}, {"atom": "Ta98", "spin": 0.29, "from_the_added_atom_angstrom": 3.5, "bonds": "O at 1.91, O at 1.95, O at 1.97, O at 1.99, O at 2.04, O at 2.10 Å"}, {"atom": "Ta87", "spin": 0.12, "from_the_added_atom_angstrom": 5.5, "bonds": "O at 1.84, O at 1.86, O at 1.93, O at 1.99, O at 2.18, O at 2.26 Å"}], "other_minima": [{"uncorrected_energy_over_this_in_hse06_ev": 0.06, "unpaired_electrons": 0}, {"uncorrected_energy_over_this_in_hse06_ev": 0.11, "unpaired_electrons": 2}, {"uncorrected_energy_over_this_in_hse06_ev": 0.2, "unpaired_electrons": 2}], "unpaired_electrons_tried_in_either_method": [0, 2], "starts": {"HSE06": 5, "r²SCAN": 13}, "largest_force_ev_per_angstrom": 0.036, "relaxed_positions_of_atoms_that_moved_over_0.15_angstrom": {"O9": [0.82, 4.15, 7.41], "O23": [9.95, 6.43, 5.43]}}]}